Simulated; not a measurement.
{"formula": "Ge2SiF8", "space_group": "C2/m", "property": "band gap", "method": {"name": "HSE06, without phonons or spin–orbit coupling, but for the values that name the coupling", "program": "dft"}, "notes": ["HSE06's band edges were sought on its k-mesh, at points where the ground state's bands lie at or near their edges, and where its own levels pointed to a narrower gap. So a place that symmetry doesn't fix is usually taken from those bands, and is only rough.", "Coordinates of k are in the reciprocal axes of the conventional cell."], "structure": {"cell": {"a": 9.066, "b": 6.766, "c": 4.989, "beta": 105.77}, "sites": [["Ge", "4i", 0.3525, 0, 0.7327], ["Si", "2a", 0, 0, 0], ["F", "4i", 0.1136, 0, 0.7821], ["F", "4i", 0.3989, 0, 0.1208], ["F", "8j", 0.112, 0.1762, 0.1988]], "relaxed_in": "r²SCAN+rVV10", "starting_structure": "a calculated one from the Alexandria database"}, "values": {"band_gap_eV": 6.13, "gap_type": "indirect, but nearly direct", "valence_top_at": "near k = (0.08, 0.56, −0.51)", "conduction_bottom_at": "zone-boundary point k = (0.5, 0.5, −0.5)", "least_direct_gap_eV": 6.14, "least_direct_gap_at": "zone-boundary point k = (0.5, 0.5, −0.5)", "band_gap_with_spin_orbit_eV": 6.12}, "ground_state": {"method": "r²SCAN+rVV10", "program": "dft", "energy_above_hull_meV_per_atom": 30, "band_gap_eV": 5.24, "magnetic_order": "none"}, "notes_on_the_results": {"notes": ["The gap with spin–orbit coupling is HSE06's, less the 0.01 eV that the coupling takes from the gap in r²SCAN on this structure."], "on_the_method": {"known_error": "In our tests on 19 halides to which it gave over 6 eV, HSE06 was 2 eV narrower than the measured gap on average."}}, "run_times": {"this_property": ["HSE06 single point with band energies (11 atoms, 45 k-points, bands at 8 k-points): 11 s on 16 vCPUs (AMD EPYC).", "r²SCAN single point, 2 runs (11 atoms): 7 s (64 k-points) and 14 s (288 k-points) on 4 vCPUs (AMD EPYC).", "r²SCAN single point with band energies (11 atoms, 64 k-points, bands at 130 k-points): 7 s on 16 vCPUs (AMD EPYC).", "r²SCAN single point with band energies, 2 runs (11 atoms, 64 k-points): 9 s (bands at 30 k-points) and 11 s (bands at 59 k-points) on 4 vCPUs (AMD EPYC).", "r²SCAN+SOC single point with band energies (11 atoms, 64 k-points, with a search for the band edges over many further k-points): 12 s on 16 vCPUs (AMD EPYC).", "Together these used 11 vCPU-minutes.", "Of these, the runs added for a study of the band edges with spin–orbit coupling (methods run: r²SCAN, r²SCAN+SOC) used 7.8 vCPU-minutes.", "A calculation may also rest on runs that weren't added for it."]}}